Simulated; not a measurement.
{"property": "hyperfine couplings of a paramagnetic defect, as ESR and ENDOR would see them", "host": "wurtzite AlN", "formula": "AlN", "defect": "Ge on a site of Al next to a vacancy of N", "symbol": "Ge_Al–v_N", "charge": -3, "spin_S": "1/2", "method": "Every coupling is calculated by DFT, and not measured, in the plane-wave PAW program VASP 6.6.1 (a patched build), with the tensors as in Szász, Hornos, Marsman and Gali (Phys. Rev. B 88, 075202). Each is under its method's name: the screened hybrid HSE06; DD-PBE0, an unscreened hybrid with a share of 1/ε∞ = 0.236 of exact exchange (with ε∞ from r²SCAN in our DFT code); the meta-GGA r²SCAN; or the GGA PBEsol. With less exact exchange a trapped carrier tends to spread further. The cell has 160 sites, on r²SCAN's lattice from our DFT code, with the Γ point alone, a cutoff of 400 eV and the PAW files Al_GW, Ge_d_GW and N. The starting structure and the spin came from an earlier search over sites, shapes and spins, in r²SCAN and HSE06 in our DFT code. HSE06 relaxed it at that spin, aiming at forces under 0.05 eV/Å. Each method was then made self-consistent at that one structure and spin, from HSE06's orbitals. To show the one k-point's error, which is probably smaller in the hybrids, PBEsol was also run on a 2×2×2 Monkhorst–Pack mesh. The contact term includes VASP's perturbative term for the core's polarisation at N, which VASP finds with a GGA's potential in every method. It leaves out the frozen core's polarisation at Al and Ge. The calculation is scalar-relativistic, with no spin–orbit coupling, and so has no g shift and no orbital term. It has no vibrations either. Nuclear spins, moments and abundances are from EasySpin's table, after Stone (IAEA INDC(NDS)-0658 and 0650).", "lab_check": "For nuclei other than transition-metal guests' own, the method passed its check against 73 measured couplings of 45 centres: HSE06's median error in a coupling's size was 7%, with 65 within 30%. DD-PBE0's was 7%, r²SCAN's 10% and PBEsol's 19%. HSE06's median error in 16 measured quadrupole couplings' sizes was 8%, and 58 of 71 centres had the point group of their source's model. Signs weren't checked, and many of the measured values were read from abstracts or from others' tables. Another 8 measured centres have no finished calculation.", "known_error": "In tests in HSE06 on a few centres, the largest coupling of the atom with the most spin changed by up to 7% in a cell twice as large (5 centres, in SiC, AlN, Si₃N₄ and HfO₂), by up to 3% with a higher cutoff and finer grids (9 centres), and by under 1% when relaxed further (10). In the first two of those tests, weaker couplings changed by up to 11% and 6%. All of those were at the Γ point. For five more centres in smaller cells of InGaZnO₄, In₂O₃ and ZnO, three of them at a mean-value point, the higher cutoff and finer grids changed none by over 4%. In narrower gaps the spin reaches further, and the errors are larger: for Se⁺ in Si, in PBEsol, 512 sites on a mesh changed the nearest Si's coupling by about 20%, and a weaker one by over a factor of two. Each PAW file was tested on a few small radicals or free ions, against all-electron X2C in PySCF in the same functional, with the coupling's operator by our own code. Each isotope below has VASP's error in a for the worst test with s-like spin, and for the worst with pure p or d spin, whose a comes from polarisation alone, where there was such a test. Those errors are percentages of the all-electron HSE06 value, and a positive one lies on the side away from zero. With p or d spin, much of r²SCAN's and PBEsol's difference from HSE06 in a is this error in the core's treatment, so b and the atoms' spins compare the functionals more fairly. The field gradients weren't tested in that way. Quadrupole couplings of B, Zn, Ga, Ge and In may be somewhat off. Searching 61 defects again, with three times the random moves, found a lower state at 7 of their 183 stable charges (4%).", "definitions": "Couplings are for H = S·A·I, with the state's whole spin S, and include the sign of the isotope's magnetic moment. The isotropic part a is the contact term. The axial part b is half of the dipolar principal value of largest size, so an axial tensor has a + 2b along its axis and a − b across it. At g = 2, 28.0 MHz splits a line by 1 mT. Vzz is the electric field gradient's principal value of largest size, and η is |Vxx − Vyy|/|Vzz|. In the methods other than HSE06, b and Vzz are from the principal values whose axes lie nearest to HSE06's. An atom's spin is the net spin, in electrons, of all the space that is nearer to it than to any other atom, so a vacancy's is shared among its neighbours. The parts by angular momentum are those within its PAW sphere, which misses much of a diffuse orbital and can take in some of a neighbour's. Places are in Å from the defect's middle. They and the axes are in the Cartesian frame of the primitive cell below. A small v is a vacancy.", "notes": ["The quadrupole coupling of Al may be somewhat too small, through its PAW file."], "structure_in_HSE06": {"in_words": "One Ge lies 0.79 Å from a 4-fold site of N, with 4 Al at 2.34 to 2.77 Å and 3 N at 2.72 to 3.00 Å. A 4-fold site of Al is empty, 1.10 Å from the Ge. Of the host's other atoms, these have drawn together: N–Al from 3.08 to 2.14 Å.", "atoms_as_element_x_y_z_spin": ["Ge -0.46 -0.27 -0.14 0.39", "N 0.47 2.27 -0.51 0.09", "N 2.20 -0.73 -0.51 0.09", "Al -2.67 0.38 0.22 0.11", "Al -1.01 -2.51 0.22 0.11", "Al -1.03 -0.60 -2.41 0.03", "N 0.48 0.28 2.65 0.02"]}, "spin_on_all_atoms_by_element": {"HSE06": {"Al": 0.27, "Ge": 0.39, "N": 0.34}, "DD-PBE0": {"Al": 0.28, "Ge": 0.38, "N": 0.34}, "r²SCAN": {"Al": 0.26, "Ge": 0.38, "N": 0.36}, "PBEsol": {"Al": 0.29, "Ge": 0.34, "N": 0.37}, "PBEsol on the mesh": {"Al": 0.3, "Ge": 0.34, "N": 0.36}}, "isotopes": {"⁷³Ge": {"I": "9/2", "γ/2π_MHz/T": -1.49, "Q_barn": -0.19, "natural_abundance_percent": 7.73, "tests_on_radicals": {"with s-like spin": {"all_electron_a_in_HSE06_MHz": -209, "VASP's_error_percent": {"HSE06": -3, "r²SCAN": -4, "PBEsol": 0}}, "with pure p spin": {"all_electron_a_in_HSE06_MHz": -60.2, "VASP's_error_percent": {"HSE06": -12, "r²SCAN": -18, "PBEsol": 1}}, "VASP's_error_in_b_in_HSE06_percent": -1}}, "²⁷Al": {"I": "5/2", "γ/2π_MHz/T": 11.103, "Q_barn": 0.1466, "natural_abundance_percent": 100.0, "tests_on_radicals": {"with s-like spin": {"all_electron_a_in_HSE06_MHz": 640, "VASP's_error_percent": {"HSE06": -1, "r²SCAN": -5, "PBEsol": 0}}, "with pure p spin": {"all_electron_a_in_HSE06_MHz": -118, "VASP's_error_percent": {"HSE06": 4, "r²SCAN": 11, "PBEsol": -4}}, "VASP's_error_in_b_in_HSE06_percent": 0}}, "¹⁴N": {"I": "1", "γ/2π_MHz/T": 3.078, "Q_barn": 0.02044, "natural_abundance_percent": 99.632, "tests_on_radicals": {"with s-like spin": {"all_electron_a_in_HSE06_MHz": 127, "VASP's_error_percent": {"HSE06": 2, "r²SCAN": 13, "PBEsol": 5}}, "with pure p spin": {"all_electron_a_in_HSE06_MHz": 26.2, "VASP's_error_percent": {"HSE06": 6, "r²SCAN": 67, "PBEsol": 22}}, "VASP's_error_in_b_in_HSE06_percent": 3}}}, "about_the_shells": "No symmetry was imposed on the runs. The approximate point group has those of the crystal's operations that keep the nearby atoms within 0.07 Å (0.2 Å in a flexible network, if its bonds match), and the main spins and their couplings within 15%, in HSE06 or on a mesh if one was run. Spins and tensors are averaged over it, since the supercell and its k-point often have less symmetry than the defect. Where they split like nuclei by more than that, the group found is too low. A shell is the nuclei of one element that lie about as far from the defect's middle and whose principal values match within about 5% of the largest, by symmetry or by chance. Its values are their mean, and its place, neighbours and axis are those of one of them. Only the defect's own atoms, those with the most spin and the most strongly coupled are given, and none that lies nearly as close to the defect's image in the next cell. The values are for one frozen structure, whose spin can be gathered on fewer atoms than ESR finds. A real centre that hops or tunnels between like distortions shows their average, and one on another of the host's sites may differ.", "approximate_point_group": "Cs", "shells": [{"nucleus": "⁷³Ge", "count": 1, "role": "the defect's own and the one with the most spin in HSE06", "place_Å": "-0.46 -0.27 -0.14", "neighbours": "3 Al at 2.34 to 2.37 Å", "spin_on_each_atom": {"HSE06": 0.386, "DD-PBE0": 0.382, "r²SCAN": 0.38, "PBEsol": 0.339, "PBEsol on the mesh": 0.339}, "spin_in_its_sphere_in_HSE06": {"s": 0.11, "p": 0.166, "d": 0.003}, "isotropic_a_MHz": {"HSE06": -370, "DD-PBE0": -368, "r²SCAN": -359, "PBEsol": -337, "PBEsol on the mesh": -336}, "axial_b_MHz": {"HSE06": -15.5, "DD-PBE0": -15.5, "r²SCAN": -15.2, "PBEsol": -14.5, "PBEsol on the mesh": -14.5}, "principal_values_in_HSE06_MHz": [-401, -355, -354], "axis_of_b_in_HSE06": "0.87 0.50 0.02", "quadrupole_coupling_eQVzz/h_MHz": {"HSE06": -106, "DD-PBE0": -107, "r²SCAN": -105, "PBEsol": -98.6, "PBEsol on the mesh": -98.6}, "η_in_HSE06": 0.12}, {"nucleus": "²⁷Al", "count": 2, "place_Å": "-1.01 -2.51 0.22", "from_the_nearest_atom_with_the_most_spin_Å": 2.34, "neighbours": "3 N at 1.90 to 1.93 Å and 1 Ge at 2.34 Å", "spin_on_each_atom": {"HSE06": 0.109, "DD-PBE0": 0.11, "r²SCAN": 0.108, "PBEsol": 0.104, "PBEsol on the mesh": 0.105}, "spin_in_its_sphere_in_HSE06": {"s": 0.011, "p": 0.02, "d": 0.006}, "isotropic_a_MHz": {"HSE06": 102, "DD-PBE0": 102, "r²SCAN": 101, "PBEsol": 100, "PBEsol on the mesh": 102}, "axial_b_MHz": {"HSE06": 9.59, "DD-PBE0": 9.6, "r²SCAN": 9.65, "PBEsol": 8.79, "PBEsol on the mesh": 8.84}, "principal_values_in_HSE06_MHz": [121, 93.3, 91.1], "axis_of_b_in_HSE06": "-0.34 0.89 -0.31", "quadrupole_coupling_eQVzz/h_MHz": {"HSE06": -5.24, "DD-PBE0": -5.23, "r²SCAN": -5.18, "PBEsol": -4.71, "PBEsol on the mesh": -4.59}, "η_in_HSE06": 0.83}, {"nucleus": "¹⁴N", "count": 2, "place_Å": "2.20 -0.73 -0.51", "from_the_nearest_atom_with_the_most_spin_Å": 2.72, "neighbours": "3 Al at 1.79 to 1.81 Å", "spin_on_each_atom": {"HSE06": 0.094, "DD-PBE0": 0.094, "r²SCAN": 0.099, "PBEsol": 0.101, "PBEsol on the mesh": 0.097}, "spin_in_its_sphere_in_HSE06": {"s": 0.009, "p": 0.061}, "isotropic_a_MHz": {"HSE06": 23.3, "DD-PBE0": 23.1, "r²SCAN": 25.6, "PBEsol": 19.6, "PBEsol on the mesh": 20.5}, "core's_part_of_a_in_HSE06_MHz": -4.29, "axial_b_MHz": {"HSE06": 4.6, "DD-PBE0": 4.62, "r²SCAN": 4.88, "PBEsol": 4.71, "PBEsol on the mesh": 4.43}, "principal_values_in_HSE06_MHz": [32.5, 18.8, 18.7], "axis_of_b_in_HSE06": "0.95 -0.23 -0.22", "quadrupole_coupling_eQVzz/h_MHz": {"HSE06": 0.29, "DD-PBE0": 0.29, "r²SCAN": 0.28, "PBEsol": 0.23, "PBEsol on the mesh": 0.2}, "η_in_HSE06": 0.37}, {"nucleus": "²⁷Al", "count": 1, "place_Å": "-1.03 -0.60 -2.41", "from_the_nearest_atom_with_the_most_spin_Å": 2.37, "neighbours": "3 N at 1.91 to 1.92 Å and 1 Ge at 2.37 Å", "spin_on_each_atom": {"HSE06": 0.029, "DD-PBE0": 0.029, "r²SCAN": 0.025, "PBEsol": 0.031, "PBEsol on the mesh": 0.032}, "spin_in_its_sphere_in_HSE06": {"s": -0.002, "p": -0.001, "d": 0.004}, "isotropic_a_MHz": {"HSE06": -22.5, "DD-PBE0": -21.8, "r²SCAN": -25.3, "PBEsol": -12.2, "PBEsol on the mesh": -11.9}, "axial_b_MHz": {"HSE06": 1.33, "DD-PBE0": 1.33, "r²SCAN": 1.38, "PBEsol": 1.2, "PBEsol on the mesh": 1.28}, "principal_values_in_HSE06_MHz": [-24.2, -23.4, -19.8], "axis_of_b_in_HSE06": "0.78 0.45 -0.43", "quadrupole_coupling_eQVzz/h_MHz": {"HSE06": -4.73, "DD-PBE0": -4.72, "r²SCAN": -4.61, "PBEsol": -4.17, "PBEsol on the mesh": -4.16}, "η_in_HSE06": 0.34}, {"nucleus": "¹⁴N", "count": 2, "place_Å": "-4.19 -0.60 -0.44", "from_the_nearest_atom_with_the_most_spin_Å": 3.76, "neighbours": "4 Al at 1.88 to 1.92 Å", "spin_on_each_atom": {"HSE06": 0.036, "DD-PBE0": 0.036, "r²SCAN": 0.037, "PBEsol": 0.037, "PBEsol on the mesh": 0.035}, "spin_in_its_sphere_in_HSE06": {"s": 0.004, "p": 0.021}, "isotropic_a_MHz": {"HSE06": 11.2, "DD-PBE0": 11.2, "r²SCAN": 12.1, "PBEsol": 10.6, "PBEsol on the mesh": 12.7}, "core's_part_of_a_in_HSE06_MHz": -1.39, "axial_b_MHz": {"HSE06": 1.63, "DD-PBE0": 1.64, "r²SCAN": 1.74, "PBEsol": 1.64, "PBEsol on the mesh": 1.43}, "principal_values_in_HSE06_MHz": [14.5, 9.63, 9.55], "axis_of_b_in_HSE06": "1.00 -0.06 0.07", "quadrupole_coupling_eQVzz/h_MHz": {"HSE06": 0.12, "DD-PBE0": 0.12, "r²SCAN": 0.12, "PBEsol": 0.12, "PBEsol on the mesh": 0.13}, "η_in_HSE06": 0.67}, {"nucleus": "¹⁴N", "count": 1, "place_Å": "0.48 0.28 2.65", "from_the_nearest_atom_with_the_most_spin_Å": 3.0, "neighbours": "4 Al at 1.80 to 2.14 Å", "spin_on_each_atom": {"HSE06": 0.022, "DD-PBE0": 0.022, "r²SCAN": 0.022, "PBEsol": 0.021, "PBEsol on the mesh": 0.023}, "spin_in_its_sphere_in_HSE06": {"s": 0.002, "p": 0.013}, "isotropic_a_MHz": {"HSE06": 4.93, "DD-PBE0": 4.86, "r²SCAN": 5.18, "PBEsol": 3.78, "PBEsol on the mesh": 3.87}, "core's_part_of_a_in_HSE06_MHz": -0.92, "axial_b_MHz": {"HSE06": 1.08, "DD-PBE0": 1.08, "r²SCAN": 1.13, "PBEsol": 1.03, "PBEsol on the mesh": 1.12}, "principal_values_in_HSE06_MHz": [7.09, 3.85, 3.84], "axis_of_b_in_HSE06": "0.24 0.14 0.96", "quadrupole_coupling_eQVzz/h_MHz": {"HSE06": -0.52, "DD-PBE0": -0.52, "r²SCAN": -0.49, "PBEsol": -0.44, "PBEsol on the mesh": -0.45}, "η_in_HSE06": 0.01}, {"nucleus": "²⁷Al", "count": 1, "place_Å": "-1.10 -0.64 2.53", "from_the_nearest_atom_with_the_most_spin_Å": 2.77, "neighbours": "4 N at 1.83 to 2.02 Å", "spin_on_each_atom": {"HSE06": -0.001, "DD-PBE0": -0.001, "r²SCAN": -0.004, "PBEsol": 0.001, "PBEsol on the mesh": 0.001}, "spin_in_its_sphere_in_HSE06": {"s": -0.001, "p": -0.001}, "isotropic_a_MHz": {"HSE06": -5.38, "DD-PBE0": -5.3, "r²SCAN": -5.48, "PBEsol": -4.36, "PBEsol on the mesh": -4.39}, "axial_b_MHz": {"HSE06": 0.14, "DD-PBE0": 0.13, "r²SCAN": 0.21, "PBEsol": 0.12, "PBEsol on the mesh": 0.12}, "principal_values_in_HSE06_MHz": [-5.54, -5.5, -5.12], "axis_of_b_in_HSE06": "0.79 0.46 0.40", "quadrupole_coupling_eQVzz/h_MHz": {"HSE06": -8.91, "DD-PBE0": -8.91, "r²SCAN": -8.54, "PBEsol": -8.46, "PBEsol on the mesh": -8.39}, "η_in_HSE06": 0.92}, {"nucleus": "²⁷Al", "count": 2, "place_Å": "2.00 -2.40 0.14", "from_the_nearest_atom_with_the_most_spin_Å": 3.27, "neighbours": "4 N at 1.81 to 1.94 Å", "spin_on_each_atom": {"HSE06": -0.001, "DD-PBE0": -0.001, "r²SCAN": -0.001, "PBEsol": 0.0, "PBEsol on the mesh": 0.0}, "spin_in_its_sphere_in_HSE06": {"p": -0.001}, "isotropic_a_MHz": {"HSE06": -4.51, "DD-PBE0": -4.5, "r²SCAN": -5.14, "PBEsol": -4.07, "PBEsol on the mesh": -4.04}, "axial_b_MHz": {"HSE06": 0.22, "DD-PBE0": 0.22, "r²SCAN": 0.22, "PBEsol": 0.24, "PBEsol on the mesh": 0.23}, "principal_values_in_HSE06_MHz": [-4.9, -4.56, -4.07], "axis_of_b_in_HSE06": "-0.52 0.82 -0.23", "quadrupole_coupling_eQVzz/h_MHz": {"HSE06": -10.0, "DD-PBE0": -10.0, "r²SCAN": -9.7, "PBEsol": -9.59, "PBEsol on the mesh": -9.51}, "η_in_HSE06": 0.22}], "agreement_between_methods": {"about": "Each is against HSE06. The overlap is 1 − Σ|s − s′|/Σ(|s| + |s′|) over all atoms, and is 1 where their spins are the same. The counts and the mean are over the shells above that have a principal value of 5 MHz or more in HSE06, and the mean is of the changes' sizes, in the principal value whose axis lies nearest to that of HSE06's largest. DD-PBE0 has nearly HSE06's share of exact exchange in this host, so their agreement is little test.", "DD-PBE0": {"overlap_of_the_atoms'_spins": 1.0, "shells_with_the_same_sign_of_a": "7 of 7", "same_strongest_shell": true, "mean_change_in_the_largest_principal_value_percent": 1}, "r²SCAN": {"overlap_of_the_atoms'_spins": 0.98, "shells_with_the_same_sign_of_a": "7 of 7", "same_strongest_shell": true, "mean_change_in_the_largest_principal_value_percent": 6}, "PBEsol": {"overlap_of_the_atoms'_spins": 0.94, "shells_with_the_same_sign_of_a": "7 of 7", "same_strongest_shell": true, "mean_change_in_the_largest_principal_value_percent": 15}}, "host_crystal": {"space_group": "P6_3mc", "primitive_cell_Å": ["3.1071 0.0000 0.0000", "-1.5536 2.6908 0.0000", "0.0000 0.0000 4.9789"], "supercell_matrix": [[-4, 0, 0], [1, -2, 2], [2, 5, 0]], "nearest_image_Å": 12.4}, "run_times": ["a rough start in PBEsol or PBEsol+U, an HSE06 relaxation, and the couplings in HSE06 and then in the three other methods, and in PBEsol on a mesh, in VASP (159 atoms): 3,559 s on 16 vCPUs (AMD EPYC)."]}